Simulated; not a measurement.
{"formula": "Sm3Si2O8Cl", "space_group": "Pnma", "property": "effective masses", "method": {"name": "r²SCAN without spin–orbit coupling or phonons, as the bare bands' conductivity masses, averaged over each edge's carriers at 300 K", "program": "Our DFT code and BoltzTraP2 26.3.1"}, "notes": ["A carrier's mass is the harmonic mean over directions.", "The distance to the next band is the least at one k-point, among the states within 0.1 eV of the edge.", "Real 4f levels, which are left out, can lie within the gap, and then take the place of a band edge.", "Coordinates of k are in the reciprocal axes of the conventional cell.", "The remaining notes are on the crystal's structure and ground state.", "Sm is calculated as trivalent, with its 4f electrons held in the core, so their moment and levels are left out. Its PAW file is pslibrary's, regenerated with an added f projector that was set by agreement with VASP.", "Sm's empty 4f level may really lie below the conduction band, and narrow the gap.", "The gap in r²SCAN is usually too narrow, unless a real 4f level lies inside it."], "caution": "Some of these results are doubtful; see the notes after them.", "structure": {"cell": {"a": 7.027, "b": 18.021, "c": 6.262}, "sites": [["Sm", "4c", 0.1998, 0.25, 0.117], ["Sm", "8d", 0.0185, 0.5912, 0.3735], ["Si", "8d", 0.0275, 0.5999, 0.8783], ["O", "8d", 0.0141, 0.5309, 0.7145], ["O", "8d", 0.039, 0.6745, 0.7232], ["O", "8d", 0.1591, 0.1184, 0.9712], ["O", "8d", 0.1989, 0.5953, 0.0491], ["Cl", "4c", 0.4484, 0.25, 0.7584]], "relaxed_in": "r²SCAN", "starting_structure": "a measured one from the Crystallography Open Database"}, "values": {"electron_mass_mₑ": 1.1, "electron_masses_by_direction_mₑ": {"along a": 0.73, "along c": 0.84, "along b": 6.0}, "electron_density_of_states_mass_mₑ": 1.3, "effective_density_of_conduction_states_at_300_K_per_cm3": 3.6e+19, "conduction_bottom_at": "Γ", "distance_to_the_next_conduction_band_eV": 0.0, "hole_mass_mₑ": 3.0, "hole_masses_by_direction_mₑ": {"along a": 1.5, "along c": 3.5, "along b": 47}, "hole_density_of_states_mass_mₑ": 5.8, "effective_density_of_valence_states_at_300_K_per_cm3": 3.5e+20, "valence_top_at": "zone-boundary point k = (0, 0.5, 0.5)", "distance_to_the_next_valence_band_eV": 0.0}, "ground_state": {"method": "r²SCAN", "program": "our DFT code", "energy_above_hull_meV_per_atom": 0, "magnetic_order_without_4f_moments": "none"}, "notes_on_the_results": {"notes": ["Two bands meet at the valence top, to within 5 meV.", "The remaining notes are on the crystal's structure and ground state.", "Learned potentials relaxed some other structures of this formula and put them higher, and DFT didn't calculate them, so one may still be lower."], "on_the_method": {"known_error": "We have no test on bands as narrow as its holes', whose masses depend strongly on the functional, and whose real carriers often hop as small polarons."}}, "run_times": {"this_property": ["Our DFT code, r²SCAN single point with band energies, 5 runs (56 atoms, 12 k-points): from 20 s (bands at 22 k-points) to 2.2 min (bands at 320 k-points) on 16 vCPUs (AMD EPYC), summing to 7.5 min.", "BoltzTraP2, band interpolation and Boltzmann transport (56 atoms, 12 bands, 259 irreducible k-points): 5 s on 4 vCPUs (AMD EPYC).", "Together these used 2.0 vCPU-hours."]}}